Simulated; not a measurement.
{"series": "Ru in place of Si at the interfaces of MoSi2 (C11b)", "what_changes": "the other material or the faces that meet", "about": "These values are gathered from the members' own records, and the series may have further members that aren't given here. A pair of members is compared in the methods that have both. The methods disagree on it if two put it in opposite orders, each by more than any stated margin, and it's otherwise too close to tell if one is within that margin. Signs are counted likewise. A percentage is null where the mean size is within the margin. Agreement between methods doesn't show that they're right.", "quantities": [{"quantity": "segregation energy, in eV: the guest's lowest form at the interface less its lowest in the bulk, so negative where it's bound", "methods_and_checks": ["r²SCAN relaxations, from a learned potential's search, with the other methods as single points on those structures, scaled to their own lattices. They're at 0 K, with one guest in a small periodic cell. A guest is kept to its named sort of site, in the bulk too, though it may prefer another. In our tests on 6 cases at interfaces, twice the area moved the lowest segregation energy by 0.04 eV on average (8% of the mean size, and at most 0.11 eV), and the change in the work of separation by 0.07 eV on average (8% of the mean size, and at most 0.18 eV). Harder searches on other potentials found a form over 0.05 eV lower, in the bulk or at the interface, in none of 20 random cases, and on the faces in 4 of 20. None of those tests had a compound wire or SiO2. The perfect crystal's energy, from which a segregation energy counts, is corrected to a cell of 432 sites, by a method's own change there, or else by that of r²SCAN (or RPBE, for RPBE+D4). In MoSi2 and WSi2 a defect's energy can converge slowly with the cell's size. So a weak binding's sign may differ at a lower coverage. Too few measurements could be compared to pass or fail our segregation energies at interfaces. Against the only one, a loosely measured enthalpy at Al's interface with Al₂O₃, r²SCAN bound the guest too weakly, by 57% of the measured size."], "members": [{"member": "coincidence interface of tetragonal MoSi2(110) with Si-terminated 3C-SiC(111)", "note": "In the perfect crystal's larger cell, r²SCAN's final single point has forces of up to 0.28 eV/Å, so that form may lie somewhat lower.", "r²SCAN": -3.22, "PBEsol": -2.97, "RPBE": -2.87}, {"member": "coincidence interface of tetragonal MoSi2(110) with Ti-terminated TiN(111)", "note": "In the perfect crystal's larger cell, r²SCAN's final single point has forces of up to 0.28 eV/Å, so that form may lie somewhat lower.", "r²SCAN": -2.66, "PBEsol": -2.52, "RPBE": -2.39}, {"member": "coincidence interface of tetragonal MoSi2(110) with Ta-terminated WC-type TaN(0001)", "note": "In the perfect crystal's larger cell, r²SCAN's final single point has forces of up to 0.28 eV/Å, so that form may lie somewhat lower.", "r²SCAN": -3.26, "PBEsol": -3.11, "RPBE": -2.98}], "agreement": {"margin": 0.05, "all methods": {"on_each_member's_sign": {"agree": 3, "disagree": 0}, "on_each_pair's_order": {"agree": 2, "disagree": 0, "too_close_to_tell": 1}}, "PBEsol against r²SCAN": {"on_each_member's_sign": {"agree": 3, "disagree": 0}, "on_each_pair's_order": {"agree": 2, "disagree": 0, "too_close_to_tell": 1}, "mean_difference": 0.18, "mean_absolute_difference_as_percent_of_the_mean_size": 5.9, "mean_absolute_difference_in_changes_between_members_as_percent_of_their_mean_size": 18.3}, "RPBE against r²SCAN": {"on_each_member's_sign": {"agree": 3, "disagree": 0}, "on_each_pair's_order": {"agree": 2, "disagree": 0, "too_close_to_tell": 1}, "mean_difference": 0.3, "mean_absolute_difference_as_percent_of_the_mean_size": 9.8, "mean_absolute_difference_in_changes_between_members_as_percent_of_their_mean_size": 13.3}}}, {"quantity": "change in the ideal work of separation, in eV for each guest, when the interface is parted into two free faces, with the guest on the face of the wire", "methods_and_checks": ["r²SCAN relaxations, from a learned potential's search, with the other methods as single points on those structures, scaled to their own lattices. They're at 0 K, with one guest in a small periodic cell. A guest is kept to its named sort of site, in the bulk too, though it may prefer another. In our tests on 6 cases at interfaces, twice the area moved the lowest segregation energy by 0.04 eV on average (8% of the mean size, and at most 0.11 eV), and the change in the work of separation by 0.07 eV on average (8% of the mean size, and at most 0.18 eV). Harder searches on other potentials found a form over 0.05 eV lower, in the bulk or at the interface, in none of 20 random cases, and on the faces in 4 of 20. None of those tests had a compound wire or SiO2. This sort missed its lab check, of the sign of a guest's effect on adhesion. With the guest in the lowest form that counted on either face, r²SCAN (in some cases r²SCAN+rVV10) had the right sign in 12 of 13 cases where it lowers a measured adhesion, and in 6 of 11 where it raises one (3 of 11 before we found values on oxides' faces unsound, and stopped counting them). With the guest kept on the wire's face those were 9 of 13 and 9 of 11. Most of the measurements are loose, and a bare face can be far more reactive than a real one."], "members": [{"member": "coincidence interface of tetragonal MoSi2(110) with Si-terminated 3C-SiC(111)", "note": "In the perfect crystal's larger cell, r²SCAN's final single point has forces of up to 0.28 eV/Å, so that form may lie somewhat lower. In r²SCAN, PBEsol and RPBE, on the faces, the cell without the guest is magnetic, and the guest can change its moments. ", "r²SCAN": -0.07, "PBEsol": -0.13, "RPBE": -0.18}, {"member": "coincidence interface of tetragonal MoSi2(110) with Ti-terminated TiN(111)", "note": "In the perfect crystal's larger cell, r²SCAN's final single point has forces of up to 0.28 eV/Å, so that form may lie somewhat lower. In r²SCAN, PBEsol and RPBE, on the faces, the cell without the guest is magnetic, and the guest can change its moments. The clean MoSi2 parts more easily within itself, so this isn't where the joint would break, and its own atoms may also gain by staying on the other face.", "r²SCAN": -0.72, "PBEsol": -0.63, "RPBE": -0.71}, {"member": "coincidence interface of tetragonal MoSi2(110) with Ta-terminated WC-type TaN(0001)", "note": "In the perfect crystal's larger cell, r²SCAN's final single point has forces of up to 0.28 eV/Å, so that form may lie somewhat lower. In r²SCAN, on the faces, the cell without the guest is magnetic, which may be an artefact. The clean MoSi2 parts more easily within itself, so this isn't where the joint would break, and its own atoms may also gain by staying on the other face.", "r²SCAN": -0.11, "PBEsol": -0.03, "RPBE": -0.12}], "agreement": {"margin": 0.05, "all methods": {"on_each_member's_sign": {"agree": 2, "disagree": 0, "too_close_to_tell": 1}, "on_each_pair's_order": {"agree": 2, "disagree": 0, "too_close_to_tell": 1}}, "PBEsol against r²SCAN": {"on_each_member's_sign": {"agree": 2, "disagree": 0, "too_close_to_tell": 1}, "on_each_pair's_order": {"agree": 2, "disagree": 0, "too_close_to_tell": 1}, "mean_difference": 0.0367, "mean_absolute_difference_as_percent_of_the_mean_size": 25.6, "mean_absolute_difference_in_changes_between_members_as_percent_of_their_mean_size": 23.1}, "RPBE against r²SCAN": {"on_each_member's_sign": {"agree": 3, "disagree": 0}, "on_each_pair's_order": {"agree": 2, "disagree": 0, "too_close_to_tell": 1}, "mean_difference": -0.0367, "mean_absolute_difference_as_percent_of_the_mean_size": 14.4, "mean_absolute_difference_in_changes_between_members_as_percent_of_their_mean_size": 18.5}}}, {"quantity": "change in the ideal work of separation, in eV for each guest, when the interface is parted into two free faces, with the guest on the face of the other material", "methods_and_checks": ["r²SCAN relaxations, from a learned potential's search, with the other methods as single points on those structures, scaled to their own lattices. They're at 0 K, with one guest in a small periodic cell. A guest is kept to its named sort of site, in the bulk too, though it may prefer another. In our tests on 6 cases at interfaces, twice the area moved the lowest segregation energy by 0.04 eV on average (8% of the mean size, and at most 0.11 eV), and the change in the work of separation by 0.07 eV on average (8% of the mean size, and at most 0.18 eV). Harder searches on other potentials found a form over 0.05 eV lower, in the bulk or at the interface, in none of 20 random cases, and on the faces in 4 of 20. None of those tests had a compound wire or SiO2. This sort missed its lab check, of the sign of a guest's effect on adhesion. With the guest in the lowest form that counted on either face, r²SCAN (in some cases r²SCAN+rVV10) had the right sign in 12 of 13 cases where it lowers a measured adhesion, and in 6 of 11 where it raises one (3 of 11 before we found values on oxides' faces unsound, and stopped counting them). With the guest kept on the wire's face those were 9 of 13 and 9 of 11. Most of the measurements are loose, and a bare face can be far more reactive than a real one."], "members": [{"member": "coincidence interface of tetragonal MoSi2(110) with Si-terminated 3C-SiC(111)", "note": "In the perfect crystal's larger cell, r²SCAN's final single point has forces of up to 0.28 eV/Å, so that form may lie somewhat lower. In r²SCAN, PBEsol and RPBE, on the faces, the cell without the guest is magnetic, and the guest can change its moments. ", "r²SCAN": 0.88, "PBEsol": 1.04}, {"member": "coincidence interface of tetragonal MoSi2(110) with Ti-terminated TiN(111)", "note": "In the perfect crystal's larger cell, r²SCAN's final single point has forces of up to 0.28 eV/Å, so that form may lie somewhat lower. In r²SCAN, PBEsol and RPBE, on the faces, the cell without the guest is magnetic, and the guest can change its moments. The clean MoSi2 parts more easily within itself, so this isn't where the joint would break, and its own atoms may also gain by staying on the other face.", "r²SCAN": 0.45, "PBEsol": 0.88, "RPBE": 0.26}, {"member": "coincidence interface of tetragonal MoSi2(110) with Ta-terminated WC-type TaN(0001)", "note": "In the perfect crystal's larger cell, r²SCAN's final single point has forces of up to 0.28 eV/Å, so that form may lie somewhat lower. In r²SCAN, on the faces, the cell without the guest is magnetic, which may be an artefact. The clean MoSi2 parts more easily within itself, so this isn't where the joint would break, and its own atoms may also gain by staying on the other face.", "r²SCAN": 0.25, "PBEsol": 0.77, "RPBE": 0.12}]}]}